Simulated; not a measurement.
{"formula": "Yb3Sn5", "space_group": "Cmcm", "property": "orbital make-up of the electronic states", "method": {"name": "r²SCAN, with Löwdin's projections of the states", "program": "our DFT code", "known_error": "In our tests on 61 crystals, our DFT code and VASP agreed within 0.05 eV on a centre and 1 point on a share nine times in ten, but another choice of orbitals often changes a share by 10 to 60% of itself, and typically moves a centre by 0.1 eV, or by 0.3 for an early metal's d and 0.7 for a metal's p."}, "notes": ["Our DFT code projects the states on free atoms' orbitals, made orthogonal by Löwdin's method, and our own script averages over energy, so counts and shares are approximate.", "A shell's centre is the mean energy of the middle 80% of its filled states, over all its element's atoms, and its marks are the means around their 10% and 90% points. Its count includes its share of the bonds, so a formally empty shell has one too.", "Energies are from the Fermi level, and states are counted down to −12 eV, or −17 for Yb 5d, Sn 5s and Sn 5p. A shell may have gaps between its marks, so its centre is a mean and needn't be a level. Weight in a distant band can pull a mark far out, and the centre too.", "Densities of states are of both spins, and are converged to about 5%, except beside narrow peaks and in dips. Those at the Fermi level are averaged over about 0.1 eV, so beside a steep edge they take in its tail.", "The rest of the states lies in shells that aren't named, such as most elements' outer s, or in no orbital, as between the atoms. Most metals' empty p shells aren't projected on, so their neighbours' counts and shares take in part of that weight.", "The d shell of Yb is wide enough to take in part of the neighbours' states, so its weight in the filled states and at the Fermi level can be too high.", "These states are calculated without spin–orbit coupling, which would split Sn 5p and Yb 4f.", "The remaining notes are on the crystal's structure and ground state.", "r²SCAN binds trivalent Yb too weakly, by about 0.6 eV for each Yb atom beyond its usual error, and divalent YbCl₂ by 0.4, in our tests against measurement. It also puts Yb's filled 4f levels too high, which narrows the gap of a compound of divalent Yb or closes it."], "caution": "The crystal's structure or ground state is in some doubt; see the notes after the results.", "structure": {"cell": {"a": 10.136, "b": 8.131, "c": 10.258}, "sites": [["Yb", "4c", 0, 0.1258, 0.25], ["Yb", "8e", 0.2939, 0, 0], ["Sn", "4c", 0, 0.5171, 0.25], ["Sn", "8f", 0, 0.1936, 0.5443], ["Sn", "8g", 0.2144, 0.7807, 0.25]], "relaxed_in": "r²SCAN", "starting_structure": "a measured one from the Crystallography Open Database"}, "values": {"filled_shells": {"Yb 5d": {"electrons_per_atom": 2.0, "centre_eV": -3.48, "lower_mark_eV": -8.5, "upper_mark_eV": -0.5}, "Yb 4f": {"electrons_per_atom": 13.8, "centre_eV": -0.41, "lower_mark_eV": -0.5, "upper_mark_eV": -0.3}, "Sn 5s": {"electrons_per_atom": 1.3, "centre_eV": -7.36, "lower_mark_eV": -10.2, "upper_mark_eV": -3.3}, "Sn 5p": {"electrons_per_atom": 2.6, "centre_eV": -2.81, "lower_mark_eV": -6.8, "upper_mark_eV": -0.8}}, "states_at_the_fermi_level_per_eV_per_atom": 0.54, "mean_states_per_eV_per_atom_in_ranges_from_the_fermi_level": {"−1.5 to 0 eV": 3.86, "−0.3 to 0 eV": 1.23, "0 to 0.3 eV": 0.44, "0 to 1.5 eV": 0.5}, "shares_at_the_fermi_level_percent": {"Yb 4f": 39, "Sn 5p": 31, "Yb 5d": 23, "Sn 5s": 4, "the rest": 3}, "states_at_the_fermi_level_per_eV_per_atom_of_its_element": {"Yb 5d": 0.33, "Yb 4f": 0.56, "Sn 5s": 0.031, "Sn 5p": 0.27}}, "ground_state": {"method": "r²SCAN", "program": "our DFT code", "energy_above_hull_meV_per_atom": 0, "magnetic_order": "none"}, "notes_on_the_results": {"notes": ["Within 1.5 eV of the Fermi level the density of states, per eV and atom and averaged over about 0.1 eV, is highest (22.32) at −0.40 eV. It stays above half of that from −0.53 to −0.33 eV. Within 1.5 eV of the Fermi level it is lowest (0.35) at +0.30 eV.", "The remaining notes are on the crystal's structure and ground state.", "Learned potentials relaxed some other structures of this formula and put them higher, and DFT didn't calculate them, so one may still be lower.", "Spin–orbit coupling takes the ground state's density of states at the Fermi level from 0.54 to 1.09 per eV per atom. So large a change may come from a sharp peak, and is then unreliable."]}, "run_times": {"this_property": ["Our DFT code, r²SCAN single point with density of states (16 atoms, 144 k-points, 847-point k-mesh for the density of states): 96 s on 16 vCPUs (AMD EPYC)."]}}